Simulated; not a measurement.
{"material": "amorphous Sb₂₇Ge₂₁As₁₄S₃₈", "family": "infrared chalcogenide glasses", "design": {"base": "S", "second": "As", "second_percent": 14, "third": "Sb", "third_percent": 27, "fourth": "Ge", "fourth_percent": 21}, "nominal_atomic_percent": {"As": 14.0, "Ge": 21.0, "S": 38.0, "Sb": 27.0}, "method": "One cell of this glass, which learned potentials quenched from the melt and DFT then relaxed. One cell's values scatter about the glass's. The melts were cooled under a load, which was chosen to bring six trial glasses near their measured densities. So fast a quench leaves more disorder than a real glass has, and the composition may really crystallise or unmix. VASP then calculated the cells in r²SCAN+rVV10 at one k-point, without spin. A cell counts as relaxed if no force is over 0.15 eV/Å. A learned potential proposes how the ions follow a strain or a field, and directions in which it slides are pinned. That can leave one cell's modulus a fifth too high. The moduli are Voigt's averages, an upper bound. Neighbours are counted within 0.4 Å of the sum of their covalent radii but not across four-membered rings, and their means are over the atoms. The mean bond length averages each kind of bond's median. The formation energy is from the elements' crystals and molecules, whose runs had their own cutoff and k-meshes, with no correction. The electrons' responses are plain r²SCAN's. The spectrum is of independent electrons on a finer mesh, with the empty bands raised by HSE06's shift. Tauc's line is fitted where α is 100,000 to 400,000 per cm. The index is at 1550 nm, from that spectrum alone. The index leaves out the defects' absorption, below the Tauc gap or under 0.25 eV in r²SCAN. A nearly gapless cell's index can be a fifth from the others'.", "check_against_measurements": {"summary": "Against measurements on chalcogenide films and glasses, this method's mean error, and its root-mean-square error in a change, were: density 3% low and 4% (32 cases, and 1 with no value); Young's modulus 14% low and 20% (32 cases); index 7% high and 11% (18 cases); dielectric constant κ 4% high and 24% (8 cases, and 2 with no value); Tauc gap 22% low and 29% (27 cases). Over amorphous materials of all sorts, they were 1% high and 2% for 50 bond lengths, and 1% high and 13% for 53 coordination numbers. Between like materials the Tauc gap did no better than predicting no change. There were too few cases to judge dielectric constant κ. No formation energy or thermal conductivity was compared.", "properties": {"density": {"bar": "met", "least_change_taken_as_resolved": "10%"}, "Young's modulus": {"bar": "missed, with an error in a change of 20%, against a bar of 13% and 44% for predicting no change", "least_change_taken_as_resolved": "22%"}, "refractive index": {"bar": "missed, with an error in a change of 11%, against a bar of 3.5% and 22% for predicting no change", "least_change_taken_as_resolved": "13%"}, "mean bond length": {"bar": "missed, with an error in a change of 2.7% among films, against a bar of 2% and 22% for predicting no change", "least_change_taken_as_resolved": "4%"}, "mean coordination number": {"bar": "missed, with an error in a change of 13% (15% among films), against a bar of 10% and 69% for predicting no change", "least_change_taken_as_resolved": "17%"}}, "failed": {"Tauc gap, between like materials": "an error in a change of 29%, against a bar of 9% and 24% for predicting no change"}}, "atoms_in_the_cell": {"As": 14, "Ge": 20, "S": 37, "Sb": 26}, "density_g_per_cm3": 4.41, "youngs_modulus_gpa": 32.746, "mean_coordination": 2.825, "mean_bond_length_angstrom": 2.489, "formation_energy_ev_per_atom": -0.106, "bulk_modulus_gpa": 22.966, "shear_modulus_gpa": 12.97, "failures": [], "structure_from_the_learned_potential": {"cubic_cell_side_angstrom": 13.693, "positions_angstrom": {"As": [[7.519, 4.243, 8.314], [4.794, 6.778, 9.425], [0.031, 4.526, 9.562], [8.514, 2.0, 0.581], [10.215, 10.406, 3.454], [2.188, 12.707, 8.92], [11.13, 0.757, 3.883], [3.612, 0.659, 10.033], [12.798, 1.183, 7.148], [7.194, 9.895, 6.499], [5.762, 10.551, 4.615], [10.379, 2.254, 9.523], [11.439, 3.169, 3.944], [10.346, 1.443, 7.178]], "Ge": [[10.24, 10.12, 11.161], [7.256, 5.693, 11.892], [3.217, 5.856, 7.796], [4.237, 11.75, 7.894], [8.31, 11.925, 7.761], [1.737, 11.077, 10.806], [3.464, 2.083, 0.763], [13.314, 6.142, 7.239], [9.017, 9.052, 5.184], [7.904, 4.362, 1.366], [13.262, 9.005, 12.617], [13.395, 2.853, 5.441], [12.813, 7.94, 5.257], [12.816, 11.958, 5.553], [2.031, 10.022, 5.713], [12.795, 2.308, 9.326], [1.862, 1.567, 11.556], [6.662, 1.234, 12.82], [10.032, 6.995, 2.805], [4.754, 12.616, 11.323]], "S": [[7.22, 1.237, 10.695], [12.369, 9.986, 4.096], [2.36, 11.902, 4.519], [9.257, 9.379, 9.294], [1.527, 8.296, 4.461], [1.528, 7.307, 7.731], [10.741, 11.553, 6.796], [0.369, 10.642, 7.067], [8.254, 7.19, 4.141], [8.736, 11.319, 12.25], [5.955, 12.875, 13.245], [5.767, 11.434, 9.578], [13.511, 0.837, 10.889], [6.795, 4.328, 3.251], [1.39, 1.675, 4.517], [11.792, 11.567, 10.421], [10.178, 8.96, 1.717], [2.632, 7.6, 0.883], [3.372, 11.21, 12.352], [9.92, 5.325, 1.335], [11.97, 6.412, 3.735], [2.659, 4.134, 0.79], [6.391, 5.591, 0.275], [6.986, 10.887, 2.716], [4.94, 2.634, 12.853], [7.411, 13.662, 6.452], [12.871, 2.534, 0.792], [3.776, 9.65, 7.103], [4.306, 1.391, 2.687], [2.086, 0.573, 13.591], [0.772, 4.79, 5.735], [0.856, 10.885, 1.328], [7.61, 7.836, 11.483], [10.452, 7.917, 6.492], [11.193, 8.297, 12.042], [9.271, 4.728, 11.898], [13.335, 5.849, 0.167]], "Sb": [[3.917, 8.743, 2.71], [11.397, 9.567, 8.126], [3.04, 11.475, 2.124], [4.914, 5.879, 5.739], [9.258, 13.391, 10.719], [3.657, 7.368, 12.025], [6.901, 6.798, 7.665], [10.66, 1.397, 12.658], [3.269, 3.229, 4.044], [13.354, 11.636, 12.52], [13.144, 0.431, 2.089], [5.172, 13.049, 5.638], [2.043, 4.23, 11.345], [2.282, 3.482, 8.54], [9.737, 3.745, 5.945], [11.013, 12.803, 0.691], [0.38, 4.348, 1.898], [9.834, 4.87, 9.502], [5.8, 9.32, 12.355], [1.302, 8.428, 10.641], [5.658, 4.384, 10.215], [5.126, 3.011, 6.303], [7.49, 2.383, 4.662], [8.855, 0.171, 2.557], [0.201, 8.101, 1.316], [6.572, 8.686, 1.453]]}}, "structure_relaxed_by_dft": {"cubic_cell_side_angstrom": 13.716, "positions_angstrom": {"As": [[7.609, 4.27, 8.342], [4.853, 6.85, 9.422], [0.046, 4.534, 9.606], [8.473, 2.026, 0.528], [10.194, 10.405, 3.485], [2.172, 12.747, 8.929], [11.047, 0.776, 3.86], [3.646, 0.665, 10.029], [12.882, 1.227, 7.102], [7.179, 9.898, 6.494], [5.788, 10.609, 4.596], [10.402, 2.24, 9.488], [11.456, 3.18, 3.889], [10.408, 1.456, 7.124]], "Ge": [[10.199, 10.147, 11.208], [7.328, 5.702, 11.892], [3.263, 5.881, 7.814], [4.201, 11.741, 7.893], [8.278, 11.882, 7.835], [1.668, 11.141, 10.846], [3.493, 2.072, 0.791], [13.342, 6.054, 7.2], [9.015, 9.03, 5.206], [7.897, 4.37, 1.35], [13.241, 9.082, 12.668], [13.476, 2.864, 5.351], [12.809, 7.952, 5.298], [12.81, 11.985, 5.584], [2.018, 10.052, 5.716], [12.836, 2.298, 9.327], [1.905, 1.542, 11.585], [6.616, 1.258, 12.793], [10.034, 6.974, 2.836], [4.761, 12.621, 11.287]], "S": [[7.229, 1.246, 10.676], [12.366, 9.989, 4.099], [2.368, 11.94, 4.539], [9.299, 9.335, 9.316], [1.468, 8.378, 4.412], [1.515, 7.26, 7.741], [10.81, 11.657, 6.943], [0.379, 10.677, 7.088], [8.264, 7.14, 4.195], [8.643, 11.367, 12.21], [5.926, 12.919, 13.243], [5.779, 11.435, 9.532], [13.595, 0.807, 10.862], [6.774, 4.334, 3.241], [1.434, 1.667, 4.391], [11.772, 11.597, 10.504], [10.172, 8.953, 1.75], [2.649, 7.583, 0.952], [3.353, 11.245, 12.333], [9.94, 5.288, 1.364], [11.975, 6.401, 3.75], [2.681, 4.129, 0.909], [6.418, 5.634, 0.244], [7.078, 10.925, 2.738], [4.921, 2.698, 12.871], [7.382, 13.646, 6.576], [12.931, 2.434, 0.738], [3.773, 9.636, 7.096], [4.395, 1.375, 2.696], [2.147, 0.541, 13.617], [0.824, 4.812, 5.627], [0.956, 10.835, 1.272], [7.543, 7.866, 11.445], [10.505, 7.984, 6.512], [11.141, 8.359, 12.162], [9.379, 4.783, 11.904], [13.39, 5.834, 0.103]], "Sb": [[3.97, 8.719, 2.811], [11.448, 9.615, 8.194], [3.099, 11.458, 2.162], [4.921, 5.878, 5.698], [9.263, 13.425, 10.694], [3.599, 7.388, 12.168], [6.925, 6.792, 7.627], [10.603, 1.372, 12.723], [3.346, 3.229, 4.042], [13.345, 11.736, 12.626], [13.05, 0.342, 2.099], [5.159, 13.068, 5.679], [2.043, 4.217, 11.386], [2.323, 3.509, 8.581], [9.851, 3.806, 5.943], [10.887, 12.75, 0.664], [0.33, 4.307, 1.867], [9.945, 4.887, 9.505], [5.792, 9.319, 12.446], [1.291, 8.469, 10.72], [5.721, 4.421, 10.184], [5.172, 3.073, 6.362], [7.527, 2.438, 4.692], [8.76, 0.259, 2.548], [0.179, 8.06, 1.326], [6.589, 8.72, 1.483]]}}, "run_times": ["melt and quench on a learned NEP in LAMMPS, and an anneal on PET-MAD-S 1.6, 6 runs (97 to 103 atoms): 849 to 1,610 s each on 4 vCPUs (AMD EPYC, Intel Xeon).", "r²SCAN+rVV10 relaxation in VASP, 6 runs (97 to 103 atoms): 296 to 888 s each on 16 vCPUs (AMD EPYC, Intel Xeon).", "r²SCAN response to a field in VASP, 4 runs (97 to 103 atoms): 1,372 to 4,107 s each on 16 vCPUs (AMD EPYC).", "r²SCAN+rVV10 force constants in VASP, 4 runs (97 to 103 atoms): 427 to 775 s each on 16 vCPUs (AMD EPYC).", "r²SCAN+rVV10 elastic constants in VASP, 6 runs (97 to 103 atoms): 625 to 1,310 s each on 16 vCPUs (AMD EPYC, Intel Xeon).", "HSE06 levels in VASP, 4 runs (97 to 103 atoms): 168 to 222 s each on 16 vCPUs (AMD EPYC, Intel Xeon).", "r²SCAN optical spectrum in VASP, 4 runs (97 to 103 atoms): 378 to 825 s each on 16 vCPUs (AMD EPYC, Intel Xeon)."]}